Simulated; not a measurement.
{"formula": "Nb5VW4", "space_group": "P4/mmm", "property": "magnetic moments under pressure", "method": {"name": "r²SCAN, from cells of slightly less and more volume with the shape and atoms relaxed, at 0 K", "program": "dft", "known_error": "In our tests of r²SCAN on three strongly magnetic metals, the net moment's fall with pressure was within 12% of the measured one in two of them, but three times too small in YFe₂, and in 29 crystals whose d ln m/d ln V was 1 or more, another meta-GGA found no magnetic order in half, and typically differed by a factor of two in the rest."}, "notes": ["The values leave out spin–orbit coupling.", "The remaining notes are on the crystal's structure and ground state.", "r²SCAN can give a metal moments that are too large, or that the real one lacks, and can choose the wrong order."], "structure": {"cell": {"a": 3.227, "c": 16.065}, "sites": [["Nb", "1a", 0, 0, 0], ["Nb", "2g", 0, 0, 0.201], ["Nb", "2g", 0, 0, 0.4005], ["V", "1d", 0.5, 0.5, 0.5], ["W", "2h", 0.5, 0.5, 0.1005], ["W", "2h", 0.5, 0.5, 0.3023]], "relaxed_in": "r²SCAN", "starting_structure": "a calculated one from the Alexandria database"}, "values": {"log_moment_slope_with_log_volume": 6.12, "hydrostatic_bulk_modulus_GPa": 205}, "ground_state": {"method": "r²SCAN", "program": "dft", "energy_above_hull_meV_per_atom": 46, "magnetic_order": "antiferromagnetic"}, "notes_on_the_results": {"notes": ["With 2% less and more volume (steps of 0.02 in ln V), and the shape and atoms relaxed, in the same magnetic order, the pressure changes by +4.22 and −3.96 GPa, which is a bulk modulus of 205 GPa. Each 1% of volume changes a by 0.33% and c by 0.35%.", "The integral of the spin density's size, which is 0.23 μB per atom, changes by −13.72% when squeezed and by +10.75% when stretched, so d ln m/d ln V is 6.12."]}, "run_times": {"this_property": ["r²SCAN relaxation in a fixed cell, 5 runs (20 atoms, 256 k-points, spin-polarised): from 66 s (2 steps) to 2.2 min (4 steps) on 16 vCPUs (Intel Xeon), summing to 7.8 min."]}}